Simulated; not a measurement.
{"material": "amorphous SiO₂/largely crystalline HfO₂ with an oxide layer of 75% Sr and 25% Ta", "family": "dipole layers between amorphous silica and largely crystalline hafnia", "design": {"dopant": "Sr", "codopant": "Ta", "share": 25}, "added_cations_1e14_per_cm2": {"Sr": 5.44, "Ta": 1.81}, "method": "Learned potentials made this structure. NEP89 quenched the two films, and PET-MAD relaxed them, and then, with every mass set to 25 u, melted the middle of the stack at 5000 K, held it at 3200 K for 4.5 ps, cooled it to 1400 K in 9 ps and then to 100 K, and relaxed it. r²SCAN at 500 eV (PAW, Γ point, dipole correction) then relaxed it for up to 12 steps, towards 0.12 eV/Å. Atoms tagged 0 stayed where the potentials put them, and those tagged 2 moved as one body. The undoped stacks' and crystalline oxides' values were calculated beforehand in the DFT code, with the same PAW files. A threshold shift is the vacuum step of a blank, which is the same stack with a layer of HfO₂, less this stack's.", "check_against_measurements": "This method missed its check: for six elements, differences between mean shifts were 0.32 V off, where 0.25 was allowed and predicting no change gives 0.44. That supports a large change's direction, and not its size. The other quantities are unchecked. Measured with Sr alone, in other stacks: the most negative of five caps of unknown dose (Kirsch et al., Applied Physics Letters, 2008), whose shifts were 0.25 to 0.6 V in size (Sivasubramani et al., VLSI Symposium 2007).", "limits": "There is no silicon channel, gate metal or fixed charge, and the layer was put at the interface by hand. The potentials have no explicit long-range electrostatics. PET-MAD's energies favour large dipoles more than r²SCAN's do, so it probably exaggerates differences between layers. The slab's free faces can set its gap. The melt's height is fixed by an assumed volume for each oxide, which the added thickness mostly repeats.", "note": "This is one small glass. Its step scatters from glass to glass by 0.6 to 1.2 V, depending on the layer, so only the mean of many is a prediction. A state's shares are as the DFT code divides it among the atoms, and another division would give other shares.", "zero_of_the_shifts": "The blank only adds HfO₂ to HfO₂, which should shift nothing, yet its vacuum step lies 0.26 ± 0.05 V from that of the stack with no layer, for an unknown cause. So the zero of these shifts is unsure by about that much, and those from the blank were mostly more negative than the measured ones.", "threshold_shift_of_all_cells_V": {"mean": -0.908, "standard_error": 0.078, "cells": 128, "mean_from_the_stack_with_no_layer": -0.643}, "r2SCAN": {"vacuum_step_hafnia_less_silica_eV": 0.878, "slab_gap_eV": 2.122, "highest_filled_state_shares": {"O": 0.94, "Si": 0.0, "Hf": 0.04, "Sr": 0.01, "Ta": 0.0}, "lowest_empty_state_shares": {"O": 0.55, "Si": 0.43, "Hf": 0.0, "Sr": 0.02, "Ta": 0.0}, "threshold_shift_V": -2.707, "largest_force_left_eV_per_angstrom": 0.115, "dopants": {"Sr": {"effective_coordination_number": 5.06, "oxygen_bond_angstrom": 2.504, "share_of_its_oxygens_on_Si": 0.64, "share_of_its_oxygens_on_Hf": 0.32}, "Ta": {"effective_coordination_number": 5.04, "oxygen_bond_angstrom": 1.948, "share_of_its_oxygens_on_Si": 0.1, "share_of_its_oxygens_on_Hf": 0.6}}, "Si_O_Si_bridges": 42, "oxygens_on_one_Si": 11, "O_O_bonds": 0}, "structure_from_the_learned_potentials": {"cell_angstrom": [10.5, 10.5, 29.0], "elements": "O O Si O O Si O O O O Si Si O Si O O Si Si Si O Si O O O Si Si O O O O Si Si O O O O Si O O O O O Si O Si Si O Si O O O O Si O O O O O O O O Si O Si Si Si O O Si O O O O O Hf O O O O O O Hf Hf Hf Hf O Hf Hf O O O O O O O Hf O Hf O O O O O O Hf O Hf Hf O O Hf O Hf O O O O O Hf Hf Hf O O Hf O O O Hf O O O Hf Hf O O Hf O O O O Hf Hf O O Sr Sr O O O O O Ta O O Sr Ta Sr Sr O O O Sr O", "tags": "1001110011011110011100101001010001101000000101000011000101100111111101012112212121111221111122222121122112221122212211111111222211122122121122221111111111111111111", "positions_angstrom": [[10.175, 8.109, 11.764], [4.109, 6.675, 7.345], [1.584, 4.051, 7.868], [7.708, 8.31, 12.205], [5.366, 6.512, 11.212], [2.518, 4.145, 10.82], [2.352, 7.379, 5.592], [8.678, 5.124, 7.485], [1.92, 0.539, 9.38], [8.911, 3.743, 9.619], [1.629, 8.667, 6.313], [8.936, 7.218, 12.371], [6.77, 1.852, 13.603], [1.061, 9.006, 11.891], [6.008, 10.167, 11.328], [1.655, 8.47, 7.939], [7.398, 9.168, 8.401], [3.197, 9.341, 13.838], [7.566, 9.772, 11.417], [4.082, 4.245, 10.421], [3.836, 0.393, 6.17], [2.869, 3.189, 7.4], [3.731, 8.332, 14.96], [0.127, 3.354, 7.704], [2.536, 4.867, 13.734], [7.943, 5.652, 6.121], [7.91, 9.407, 5.301], [0.926, 0.187, 11.783], [6.96, 10.434, 7.481], [1.639, 8.875, 13.408], [5.672, 6.67, 7.765], [6.789, 10.482, 5.86], [5.194, 10.15, 5.62], [1.909, 8.469, 10.689], [4.13, 8.914, 12.523], [5.534, 3.272, 6.527], [8.252, 1.859, 13.042], [0.074, 8.82, 5.825], [6.182, 8.06, 8.461], [6.534, 6.389, 6.434], [7.602, 4.289, 5.249], [2.514, 9.981, 5.918], [3.943, 3.288, 6.171], [4.105, 9.368, 9.669], [9.007, 8.393, 6.027], [4.451, 9.821, 11.217], [3.984, 0.674, 7.776], [2.973, 6.073, 6.339], [8.116, 2.613, 7.152], [3.692, 1.853, 5.416], [1.953, 2.627, 11.072], [1.677, 4.586, 9.441], [9.042, 3.619, 8.0], [3.614, 4.779, 5.517], [7.008, 1.477, 5.216], [2.044, 5.08, 12.056], [8.846, 6.849, 5.474], [1.881, 6.065, 14.662], [8.833, 5.846, 11.381], [8.65, 8.45, 7.626], [5.913, 5.393, 8.733], [3.014, 10.067, 8.717], [6.668, 4.227, 10.913], [8.26, 4.282, 11.03], [2.052, 1.036, 10.952], [5.456, 5.204, 10.362], [1.034, 8.973, 16.426], [8.72, 3.268, 12.215], [7.038, 2.917, 5.986], [7.991, 9.543, 9.849], [1.665, 5.462, 7.09], [3.572, 0.684, 11.413], [0.436, 5.87, 23.778], [3.898, 3.954, 18.197], [2.601, 4.038, 19.677], [8.076, 7.611, 21.769], [5.356, 0.616, 21.964], [9.282, 5.98, 19.837], [8.12, 2.36, 23.723], [9.172, 3.95, 18.19], [0.43, 2.37, 23.783], [5.151, 9.372, 18.602], [2.469, 7.54, 19.647], [0.053, 9.493, 18.085], [2.56, 7.284, 16.242], [0.429, 9.373, 23.784], [6.828, 4.111, 23.35], [7.754, 7.665, 19.583], [8.993, 9.367, 15.311], [1.385, 9.289, 19.601], [3.892, 9.372, 20.197], [5.5, 2.157, 16.304], [8.076, 4.109, 21.765], [8.12, 9.356, 23.729], [5.355, 4.116, 21.96], [1.578, 7.621, 23.355], [0.105, 0.618, 21.967], [2.584, 0.624, 19.638], [2.826, 7.627, 21.768], [9.191, 0.701, 17.989], [1.122, 4.029, 18.061], [8.076, 0.608, 21.771], [5.355, 7.619, 21.962], [4.09, 6.085, 16.578], [5.207, 2.348, 18.18], [0.103, 7.621, 21.968], [4.24, 2.366, 22.25], [6.826, 7.611, 23.353], [3.548, 8.108, 18.028], [8.94, 8.033, 17.802], [1.576, 0.621, 23.358], [8.125, 5.855, 23.724], [9.491, 2.365, 22.252], [3.918, 2.321, 20.153], [5.679, 2.364, 23.778], [2.871, 9.372, 23.728], [1.253, 7.003, 17.931], [9.198, 2.257, 20.166], [7.694, 4.105, 19.597], [10.453, 2.32, 18.618], [5.149, 5.774, 18.235], [6.632, 9.335, 20.06], [1.367, 5.727, 19.938], [7.83, 0.517, 19.622], [2.827, 4.119, 21.764], [2.876, 5.871, 23.719], [2.874, 2.374, 23.726], [9.493, 5.865, 22.251], [6.174, 7.632, 18.199], [1.402, 2.355, 20.006], [9.83, 5.936, 16.515], [9.489, 9.368, 22.255], [6.825, 0.611, 23.355], [3.969, 0.593, 18.218], [5.683, 5.864, 23.774], [4.243, 5.868, 22.246], [7.076, 7.245, 15.547], [0.105, 4.116, 21.966], [9.205, 9.378, 20.027], [3.945, 5.941, 19.958], [1.581, 4.118, 23.353], [4.239, 9.368, 22.253], [5.678, 9.364, 23.781], [2.826, 0.625, 21.771], [4.453, 2.428, 14.235], [7.457, 0.84, 15.841], [4.13, 4.819, 13.698], [1.849, 3.474, 14.179], [6.754, 5.879, 19.897], [6.712, 2.306, 19.672], [9.179, 6.729, 13.876], [10.485, 5.574, 18.348], [3.131, 0.357, 14.253], [6.399, 4.219, 18.019], [0.69, 0.364, 14.827], [8.796, 7.597, 15.806], [10.153, 4.381, 14.556], [5.395, 6.836, 13.659], [1.184, 0.8, 18.0], [6.512, 0.304, 18.032], [9.31, 1.871, 14.284], [0.587, 6.944, 9.556], [8.418, 0.485, 12.068]]}, "structure_after_r2SCAN": {"cell_angstrom": [10.5, 10.5, 29.0], "elements": "O O Si O O Si O O O O Si Si O Si O O Si Si Si O Si O O O Si Si O O O O Si Si O O O O Si O O O O O Si O Si Si O Si O O O O Si O O O O O O O O Si O Si Si Si O O Si O O O O O Hf O O O O O O Hf Hf Hf Hf O Hf Hf O O O O O O O Hf O Hf O O O O O O Hf O Hf Hf O O Hf O Hf O O O O O Hf Hf Hf O O Hf O O O Hf O O O Hf Hf O O Hf O O O O Hf Hf O O Sr Sr O O O O O Ta O O Sr Ta Sr Sr O O O Sr O", "tags": "1001110011011110011100101001010001101000000101000011000101100111111101012112212121111221111122222121122112221122212211111111222211122122121122221111111111111111111", "positions_angstrom": [[10.01, 8.022, 11.561], [4.109, 6.675, 7.345], [1.584, 4.051, 7.868], [7.578, 8.198, 12.1], [5.232, 6.414, 11.198], [2.46, 4.057, 10.742], [2.352, 7.379, 5.592], [8.678, 5.124, 7.485], [1.844, 0.474, 9.274], [8.858, 3.652, 9.597], [1.629, 8.667, 6.313], [8.802, 7.113, 12.219], [6.575, 1.775, 13.423], [0.872, 8.944, 11.761], [5.867, 10.029, 11.311], [1.655, 8.47, 7.939], [7.398, 9.168, 8.401], [2.912, 9.17, 13.758], [7.435, 9.678, 11.393], [4.014, 4.166, 10.317], [3.836, 0.393, 6.17], [2.869, 3.189, 7.4], [3.361, 8.136, 14.885], [0.127, 3.354, 7.704], [2.262, 4.588, 13.542], [7.943, 5.652, 6.121], [7.91, 9.407, 5.301], [0.766, 0.115, 11.633], [6.96, 10.434, 7.481], [1.369, 8.722, 13.284], [5.672, 6.67, 7.765], [6.789, 10.482, 5.86], [5.194, 10.15, 5.62], [1.798, 8.415, 10.613], [3.928, 8.796, 12.487], [5.534, 3.272, 6.527], [8.087, 1.749, 12.981], [0.074, 8.82, 5.825], [6.182, 8.06, 8.461], [6.534, 6.389, 6.434], [7.602, 4.289, 5.249], [2.514, 9.981, 5.918], [3.943, 3.288, 6.171], [4.013, 9.271, 9.616], [9.007, 8.393, 6.027], [4.309, 9.686, 11.188], [3.984, 0.674, 7.776], [2.973, 6.073, 6.339], [8.116, 2.613, 7.152], [3.692, 1.853, 5.416], [1.896, 2.538, 10.92], [1.639, 4.578, 9.399], [9.042, 3.619, 8.0], [3.614, 4.779, 5.517], [7.008, 1.477, 5.216], [1.844, 4.974, 11.907], [8.846, 6.849, 5.474], [1.535, 5.758, 14.425], [8.705, 5.757, 11.225], [8.65, 8.45, 7.626], [5.913, 5.393, 8.733], [2.953, 9.998, 8.659], [6.57, 4.12, 10.855], [8.158, 4.186, 10.982], [1.937, 0.944, 10.857], [5.38, 5.129, 10.329], [0.462, 8.445, 16.192], [8.603, 3.168, 12.172], [7.038, 2.917, 5.986], [7.942, 9.556, 9.841], [1.665, 5.462, 7.09], [3.444, 0.567, 11.36], [-0.121, 5.393, 23.443], [3.393, 3.518, 17.848], [2.088, 3.571, 19.339], [7.519, 7.134, 21.434], [4.799, 0.139, 21.629], [8.726, 5.512, 19.51], [7.564, 1.883, 23.389], [8.679, 3.505, 17.861], [-0.126, 1.893, 23.448], [4.658, 8.92, 18.276], [1.963, 7.069, 19.346], [-0.52, 9.084, 17.852], [2.125, 6.932, 16.016], [-0.128, 8.896, 23.45], [6.272, 3.634, 23.016], [7.212, 7.195, 19.271], [8.573, 9.112, 15.136], [0.869, 8.833, 19.265], [3.364, 8.916, 19.861], [5.045, 1.715, 15.992], [7.519, 3.632, 21.431], [7.564, 8.88, 23.395], [4.798, 3.639, 21.626], [1.021, 7.144, 23.02], [-0.451, 0.141, 21.632], [2.07, 0.156, 19.298], [2.269, 7.15, 21.434], [8.662, 0.276, 17.709], [0.624, 3.552, 17.722], [7.519, 0.131, 21.436], [4.798, 7.142, 21.628], [3.721, 5.723, 16.198], [4.687, 1.886, 17.852], [-0.453, 7.144, 21.634], [3.683, 1.89, 21.915], [6.27, 7.135, 23.019], [3.064, 7.662, 17.746], [8.465, 7.608, 17.545], [1.019, 0.144, 23.024], [7.568, 5.378, 23.389], [8.935, 1.888, 21.918], [3.379, 1.856, 19.793], [5.122, 1.887, 23.443], [2.315, 8.895, 23.394], [0.889, 6.434, 17.629], [8.65, 1.815, 19.832], [7.176, 3.655, 19.264], [9.932, 1.878, 18.309], [4.655, 5.307, 17.907], [6.103, 8.877, 19.742], [0.801, 5.236, 19.663], [7.284, 0.077, 19.32], [2.27, 3.642, 21.43], [2.32, 5.394, 23.384], [2.317, 1.897, 23.392], [8.937, 5.388, 21.917], [5.683, 7.183, 17.859], [0.874, 1.879, 19.672], [9.415, 5.576, 16.261], [8.933, 8.891, 21.921], [6.268, 0.134, 23.021], [3.442, 0.125, 17.867], [5.126, 5.388, 23.44], [3.687, 5.391, 21.912], [6.816, 6.849, 15.219], [-0.451, 3.639, 21.632], [8.68, 8.937, 19.706], [3.394, 5.468, 19.616], [1.024, 3.642, 23.018], [3.682, 8.891, 21.919], [5.122, 8.887, 23.447], [2.27, 0.148, 21.437], [4.188, 2.156, 13.902], [7.098, 0.549, 15.639], [3.852, 4.518, 13.462], [1.581, 3.182, 13.907], [6.197, 5.412, 19.568], [6.172, 1.861, 19.343], [9.09, 6.57, 13.684], [10.003, 5.105, 18.072], [2.791, 0.178, 14.169], [5.914, 3.765, 17.67], [0.439, 0.146, 14.929], [8.497, 7.309, 15.556], [9.917, 4.117, 14.39], [4.994, 6.568, 13.68], [0.661, 0.363, 17.611], [6.001, -0.139, 17.714], [9.091, 1.704, 14.254], [0.535, 6.862, 9.513], [8.296, 0.376, 12.041]]}, "run_times": ["melt and quench of 2 cells with the learned potential PET-MAD, 64 runs (163 atoms): 2,571 to 5,003 s each on 4 vCPUs (AMD EPYC, Intel Xeon).", "r²SCAN relaxation, 128 runs (163 atoms): 130 to 856 s each on 16 vCPUs (AMD EPYC, Intel Xeon).", "HSE06 single point, 4 runs (163 atoms): 419 to 709 s each on 16 vCPUs (AMD EPYC, Intel Xeon)."]}